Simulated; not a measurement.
{"series": "Bi on Ga's site in different crystals, at a charge of 0, as a scatterer of heat", "what_changes": "the host, in order of its own conductivity", "about": "These values are gathered from the members' own records, and the series may have further members that aren't given here. A pair of members is compared in the methods that have both. The methods disagree on it if two put it in opposite orders, each by more than any stated margin, and it's otherwise too close to tell if one is within that margin. Signs are counted likewise. A percentage is null where the mean size is within the margin. Agreement between methods doesn't show that they're right.", "quantities": [{"quantity": "the thermal resistivity that 1e20 defects per cm³ add at 300 K, in m K/kW", "methods_and_checks": ["Each value is from VASP's force constants in that method, our T-matrix for one defect, and phono3py's Boltzmann equation, with our own sum over the three lowest branches. HSE06 and PBEsol take part of their force constants from r²SCAN, so the three aren't independent. Scattering by free carriers is left out, and for dopants that give them the measured added resistivity is typically four times r²SCAN's. For other impurities r²SCAN's is typically off by a factor of 1.6, either way. Both missed our pass mark of 1.5. Defects nearly always lower the conductivity, so the tally of signs says little here."], "members": [{"member": "β-Ga2O3", "note": "It's at 4i (0.3412, 0, 0.1853).", "r²SCAN": 27.2, "HSE06": 27.1, "PBEsol": 29.1}, {"member": "GaAs", "r²SCAN": 28.2, "HSE06": 27.4, "PBEsol": 30.2}, {"member": "GaN", "r²SCAN": 8.57, "HSE06": 8.77, "PBEsol": 8.63}], "agreement": {"all methods": {"on_each_member's_sign": {"agree": 3, "disagree": 0}, "on_each_pair's_order": {"agree": 3, "disagree": 0}}, "HSE06 against r²SCAN": {"on_each_member's_sign": {"agree": 3, "disagree": 0}, "on_each_pair's_order": {"agree": 3, "disagree": 0}, "mean_difference": -0.233, "mean_absolute_difference_as_percent_of_the_mean_size": 1.7, "mean_absolute_difference_in_changes_between_members_as_percent_of_their_mean_size": 5.1}, "PBEsol against r²SCAN": {"on_each_member's_sign": {"agree": 3, "disagree": 0}, "on_each_pair's_order": {"agree": 3, "disagree": 0}, "mean_difference": 1.32, "mean_absolute_difference_as_percent_of_the_mean_size": 6.2, "mean_absolute_difference_in_changes_between_members_as_percent_of_their_mean_size": 9.9}}}, {"quantity": "the fall in the conductivity, as a mean over directions, at 300 K with 1e20 defects per cm³, in per cent", "methods_and_checks": ["Each value is from VASP's force constants in that method, our T-matrix for one defect, and phono3py's Boltzmann equation, with our own sum over the three lowest branches. HSE06 and PBEsol take part of their force constants from r²SCAN, so the three aren't independent. Scattering by free carriers is left out, and for dopants that give them the measured added resistivity is typically four times r²SCAN's. For other impurities r²SCAN's is typically off by a factor of 1.6, either way. Both missed our pass mark of 1.5. Defects nearly always lower the conductivity, so the tally of signs says little here."], "members": [{"member": "β-Ga2O3", "note": "It's at 4i (0.3412, 0, 0.1853).", "r²SCAN": 34.1, "HSE06": 30.8, "PBEsol": 33.4}, {"member": "GaAs", "r²SCAN": 54.9, "HSE06": 56.2, "PBEsol": 52.7}, {"member": "GaN", "r²SCAN": 67.0, "HSE06": 67.3, "PBEsol": 65.6}], "agreement": {"margin": 1.0, "all methods": {"on_each_member's_sign": {"agree": 3, "disagree": 0}, "on_each_pair's_order": {"agree": 3, "disagree": 0}}, "HSE06 against r²SCAN": {"on_each_member's_sign": {"agree": 3, "disagree": 0}, "on_each_pair's_order": {"agree": 3, "disagree": 0}, "mean_difference": -0.567, "mean_absolute_difference_as_percent_of_the_mean_size": 3.1, "mean_absolute_difference_in_changes_between_members_as_percent_of_their_mean_size": 14.0}, "PBEsol against r²SCAN": {"on_each_member's_sign": {"agree": 3, "disagree": 0}, "on_each_pair's_order": {"agree": 3, "disagree": 0}, "mean_difference": -1.43, "mean_absolute_difference_as_percent_of_the_mean_size": 2.8, "mean_absolute_difference_in_changes_between_members_as_percent_of_their_mean_size": 4.6}}}, {"quantity": "the guest's mean stiffness against being moved alone, as a change in per cent from that of the atom that it replaces", "methods_and_checks": ["Each value is from VASP's force constants in that method, our T-matrix for one defect, and phono3py's Boltzmann equation, with our own sum over the three lowest branches. HSE06 and PBEsol take part of their force constants from r²SCAN, so the three aren't independent. Scattering by free carriers is left out, and for dopants that give them the measured added resistivity is typically four times r²SCAN's. For other impurities r²SCAN's is typically off by a factor of 1.6, either way. Both missed our pass mark of 1.5."], "members": [{"member": "β-Ga2O3", "note": "It's at 4i (0.3412, 0, 0.1853).", "r²SCAN": 5.0, "HSE06": 11.0, "PBEsol": 11.0}, {"member": "GaAs", "r²SCAN": -1.0, "HSE06": -2.0, "PBEsol": -3.0}, {"member": "GaN", "r²SCAN": -2.0, "HSE06": -1.0, "PBEsol": -1.0}], "agreement": {"margin": 2.0, "all methods": {"on_each_member's_sign": {"agree": 1, "disagree": 0, "too_close_to_tell": 2}, "on_each_pair's_order": {"agree": 2, "disagree": 0, "too_close_to_tell": 1}}, "HSE06 against r²SCAN": {"on_each_member's_sign": {"agree": 1, "disagree": 0, "too_close_to_tell": 2}, "on_each_pair's_order": {"agree": 2, "disagree": 0, "too_close_to_tell": 1}, "mean_difference": 2.0, "mean_absolute_difference_as_percent_of_the_mean_size": 100.0, "mean_absolute_difference_in_changes_between_members_as_percent_of_their_mean_size": 100.0}, "PBEsol against r²SCAN": {"on_each_member's_sign": {"agree": 1, "disagree": 0, "too_close_to_tell": 2}, "on_each_pair's_order": {"agree": 2, "disagree": 0, "too_close_to_tell": 1}, "mean_difference": 1.67, "mean_absolute_difference_as_percent_of_the_mean_size": 112.5, "mean_absolute_difference_in_changes_between_members_as_percent_of_their_mean_size": 114.3}}}]}